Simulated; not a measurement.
{"formula": "PtGaAl", "space_group": "F-43m", "property": "relaxed structure and formation energy", "method": {"name": "r²SCAN", "program": "dft", "known_error": "On alloys and other crystals with few anions or none in our tests, it missed measured formation enthalpies by 0.05 eV per atom and volumes by 1.5% on average. Its competing phases and elements may have used any of our builds. Put on one zero, their energies agreed within 0.13 meV per atom in nine of ten, but about one magnetic run in fifty ended in another state."}, "notes": ["A learned potential took the relaxation's first steps, and DFT finished it. No distortion of lower symmetry was looked for, except any that an order of spins or orbitals brings, so the crystal may be unstable against one.", "The values with spin–orbit coupling rest on a further run, with no atom moved. All the others leave it out.", "The hull is built from a list of measured and predicted phases of these elements, in the same method. Most of those were relaxed by a learned potential and then loosely by DFT, which in a few left the potential's cell as it was.", "In our tests the cohesive energies of 22 transition metals missed by 0.4 eV per atom on average, and a compound carries its elements' errors in proportion.", "The states at the Fermi level are averaged over about 0.1 eV.", "The formation energy is relative to fcc Pt, α-Ga and fcc Al.", "Our list of phases has no other structure of this formula, so none was compared."], "values": {"formation_energy_eV_per_atom": -0.805, "energy_above_hull_meV_per_atom": 8, "cohesive_energy_eV_per_atom": 4.84, "band_gap_eV": 0.0, "states_at_fermi_level_per_eV_per_atom": 0.36, "unenhanced_sommerfeld_coefficient_mJ_per_K2_per_mol_of_atoms": 0.86, "density_g_per_cm3": 9.37, "volume_Å3_per_atom": 17.24, "magnetic_order": "none", "formation_energy_with_spin_orbit_eV_per_atom": -0.796, "band_gap_with_spin_orbit_eV": 0.0, "states_at_fermi_level_with_spin_orbit_per_eV_per_atom": 0.37, "dimensions_of_bonding": 3, "is_polar": false, "nearest_neighbours_Å": {"Pt–Al": 2.56, "Pt–Ga": 2.56}, "neighbours": {"Pt": "4 Ga at 2.56 Å and 4 Al at 2.56 Å", "Ga": "4 Pt at 2.56 Å and 6 Al at 2.96 Å", "Al": "4 Pt at 2.56 Å and 6 Ga at 2.96 Å"}, "lowest_mixture_of_other_formulas": [{"formula": "Pt2Al3", "space_group": "P-3m1", "share_of_atoms": 0.556, "formation_energy_eV_per_atom": -1.083, "structure_is_from": "the Materials Project"}, {"formula": "PtGa5", "space_group": "P2_1/m", "share_of_atoms": 0.222, "formation_energy_eV_per_atom": -0.323, "structure_is_from": "the Materials Project"}, {"formula": "PtGa2", "space_group": "Fm-3m", "share_of_atoms": 0.222, "formation_energy_eV_per_atom": -0.63, "structure_is_from": "the Materials Project"}], "energy_above_that_mixture_meV_per_atom": 8}, "structure": {"cell": {"a": 5.914}, "sites": [["Pt", "4a", 0, 0, 0], ["Ga", "4c", 0.25, 0.25, 0.25], ["Al", "4d", 0.75, 0.75, 0.75]], "relaxed_in": "r²SCAN", "before_relaxation": {"source": "a calculated one from the Alexandria database", "space_group": "F-43m", "cell": {"a": 5.967}, "sites": [["Pt", "4a", 0, 0, 0], ["Ga", "4c", 0.25, 0.25, 0.25], ["Al", "4d", 0.75, 0.75, 0.75]]}}, "notes_on_the_results": {"notes": ["The relaxed crystal is itself among the listed phases, one from Alexandria.", "No lower state came from starting with parallel spins."]}, "run_times": {"relaxation_and_ground_state": ["The learned potential PET-MAD, first guess at the structure, which DFT may not use (3 atoms): 9 s on 4 vCPUs (AMD EPYC).", "r²SCAN single point, 4 runs (3 atoms): from 5 s (6×6×6 k-mesh, spin-polarised) to 6 s (9×9×9 k-mesh, spin-polarised, light settings) on 4 vCPUs (AMD EPYC), summing to 21 s.", "r²SCAN relaxation, 2 runs (3 atoms, 4 steps): 7 s (9×9×9 k-mesh) and 12 s (16×16×16 k-mesh) on 4 vCPUs (AMD EPYC).", "r²SCAN single point with band energies (3 atoms, 1,024 k-points, bands at 145 k-points): 7 s on 4 vCPUs (AMD EPYC).", "r²SCAN single point with density of states (3 atoms, 14×14×14 k-mesh): 9 s on 4 vCPUs (AMD EPYC).", "r²SCAN+SOC single point with density of states (3 atoms, 14×14×14 k-mesh): 10 s on 16 vCPUs (AMD EPYC).", "Together these used 7.0 vCPU-minutes."]}}